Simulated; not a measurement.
{"formula": "Mg7Ga", "space_group": "P-6m2", "property": "Bader charges", "method": {"name": "r²SCAN, with Bader's analysis of the density", "program": "our DFT code", "known_error": "In our tests on over 100 crystals, our DFT code's and VASP's mean charges of an element differed by 0.01 e in the median, and by about 0.3 e at most, in perchlorates, where our DFT code's match a calculation with all the electrons."}, "notes": ["A Bader charge is not an oxidation state: in a salt it's usually smaller, and in an alloy it also counts how the atoms share the space.", "Our own script averages the atoms' charges, and gives any maximum of the density on a bond between two like atoms of a non-metal or metalloid to those atoms.", "Electrons between the atoms, as in an electride, count as an atom's unless the density has a maximum there."], "caution": "Some of these results are doubtful; see the notes after them.", "structure": {"cell": {"a": 6.246, "c": 5.071}, "sites": [["Mg", "1a", 0, 0, 0], ["Mg", "3j", 0.4977, 0.5023, 0], ["Mg", "3k", 0.8338, 0.1662, 0.5], ["Ga", "1d", "1/3", "2/3", 0.5]], "relaxed_in": "r²SCAN", "starting_structure": "a calculated one from the Materials Project"}, "values": {"mean_charges_e": {"Mg": null, "Ga": -2.77}, "mean_basin_volumes_Å3": {"Mg": 12.1, "Ga": 46.1}, "electrons_outside_the_atoms_per_formula_unit": null}, "ground_state": {"method": "r²SCAN", "program": "our DFT code", "energy_above_hull_meV_per_atom": 37, "magnetic_order": "none"}, "notes_on_the_results": {"notes": ["The density has maxima away from the nuclei, whose 4.19 electrons per formula unit belong to no atom.", "Some are so faint that a small change of the density could remove them. Mg has +0.99 e with them and about +0.54 without, so its charge is not settled.", "The basins leave out 24% of the cell, where the density is under 0.001 electrons per bohr³ or belongs to no atom."]}, "run_times": {"this_property": ["Our DFT code, r²SCAN single point with Bader charges (8 atoms, 640 k-points): 37 s on 4 vCPUs (Intel Xeon)."]}}